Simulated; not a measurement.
{"material": "amorphous Hf₆₇Si₂₇Al₆ oxide", "family": "amorphous high-κ oxides", "design": {"base": "Hf", "second": "Si", "second_percent": 27, "third": "Al", "third_percent": 6, "fourth": null, "fourth_percent": 0, "nitrogen": 0}, "nominal_atomic_percent": {"Al": 2.02, "Hf": 22.56, "O": 66.33, "Si": 9.09}, "method": "One cell of this glass, which learned potentials quenched from the melt and DFT then relaxed. One cell's values scatter about the glass's. Springs kept the hot anions from pairing. So fast a quench leaves more disorder than a real glass has, and the composition may really crystallise or unmix. VASP then calculated the cells in r²SCAN+rVV10 at one k-point, without spin. A cell counts as relaxed if no force is over 0.15 eV/Å. A learned potential proposes how the ions follow a strain or a field, and directions in which it slides are pinned. That can leave one cell's modulus a fifth too high. The moduli are Voigt's averages, an upper bound. Neighbours are counted within 1.32 times the cation's usual distance to its three nearest anions, and their means are over the cations. The mean bond length averages each kind of bond's median. The formation energy is from the elements' crystals and molecules, whose runs had their own cutoff and k-meshes, with no correction. The electrons' responses are plain r²SCAN's. The spectrum is of independent electrons on a finer mesh, with the empty bands raised by HSE06's shift. Tauc's line is fitted where α is 30,000 to 200,000 per cm, and no gap is given where it ends well below the cells' lowest transitions. The index is at 633 nm, from ε∞ in a finite field, with that spectrum's dispersion.", "check_against_measurements": {"summary": "Against measurements on dense films and bulk glasses of oxides and oxynitrides, this method's mean error, and its root-mean-square error in a change, were: density 1% low and 5% (45 cases); Young's modulus 18% low and 21% (29 cases); index 1% high and 3% (34 cases); dielectric constant κ 3% low and 37% (76 cases); Tauc gap 13% low and 23% (31 cases, and 1 with no value). Over amorphous materials of all sorts, they were 1% high and 2% for 50 bond lengths, and 1% high and 13% for 53 coordination numbers. No formation energy or thermal conductivity was compared.", "properties": {"density": {"bar": "met", "least_change_taken_as_resolved": "12%"}, "Young's modulus": {"bar": "missed, with an error in a change of 21% (23% among films), against a bar of 11% and 64% for predicting no change", "least_change_taken_as_resolved": "26%"}, "refractive index": {"bar": "missed, with an error in a change of 4.1% among films, against a bar of 3.5% and 19% for predicting no change", "least_change_taken_as_resolved": "7%"}, "dielectric constant κ": {"bar": "missed, with an error in a change of 37% (45% among films), against a bar of 15% and 90% for predicting no change", "least_change_taken_as_resolved": "57%"}, "Tauc gap": {"bar": "missed, with an error in a change of 23%, against a bar of 9% and 39% for predicting no change", "least_change_taken_as_resolved": "26%"}, "mean bond length": {"bar": "missed, with an error in a change of 2.7% among films, against a bar of 2% and 22% for predicting no change", "least_change_taken_as_resolved": "4%"}, "mean coordination number": {"bar": "missed, with an error in a change of 13% (15% among films), against a bar of 10% and 69% for predicting no change", "least_change_taken_as_resolved": "17%"}}}, "atoms_in_the_cell": {"Al": 2, "Hf": 23, "O": 67, "Si": 9}, "density_g_per_cm3": 7.285, "youngs_modulus_gpa": 121.431, "mean_coordination": 5.559, "mean_bond_length_angstrom": 1.992, "formation_energy_ev_per_atom": -3.487, "static_dielectric_constant": 13.695, "refractive_index": 1.925, "tauc_gap_ev": 5.642, "bulk_modulus_gpa": 113.752, "shear_modulus_gpa": 45.924, "electronic_dielectric_constant": 3.614, "hse06_gap_between_levels_at_gamma_ev": 5.329, "failures": [], "structure_from_the_learned_potential": {"cubic_cell_side_angstrom": 10.78, "positions_angstrom": {"Al": [[2.189, 1.147, 8.633], [4.794, 1.513, 4.418]], "Hf": [[9.327, 10.728, 4.704], [5.673, 8.964, 9.095], [4.486, 6.76, 3.121], [9.327, 4.449, 9.527], [3.129, 9.282, 1.043], [2.429, 2.147, 2.101], [2.318, 0.698, 5.759], [6.462, 4.13, 4.039], [5.486, 1.822, 7.86], [5.622, 4.332, 0.833], [1.04, 5.433, 4.091], [3.774, 4.757, 5.904], [5.031, 1.174, 0.09], [3.021, 8.665, 7.213], [8.431, 10.152, 9.52], [6.342, 4.773, 8.642], [0.335, 7.274, 9.546], [1.296, 9.03, 3.927], [10.639, 9.5, 1.19], [3.346, 6.167, 8.906], [5.909, 7.394, 6.269], [9.876, 3.189, 2.341], [0.857, 3.983, 7.237]], "O": [[9.363, 1.647, 5.816], [10.348, 7.663, 1.774], [9.238, 0.566, 8.249], [8.848, 1.503, 2.983], [2.09, 3.654, 0.819], [7.739, 8.911, 7.932], [0.944, 1.376, 9.772], [5.026, 10.682, 3.625], [1.355, 5.794, 2.172], [7.406, 2.332, 7.503], [9.527, 5.189, 2.523], [2.276, 10.443, 7.699], [9.911, 3.018, 8.043], [0.705, 3.415, 3.345], [2.996, 1.544, 3.98], [4.721, 9.927, 10.661], [10.064, 9.714, 3.144], [7.821, 6.98, 1.503], [6.725, 0.972, 1.24], [7.124, 8.792, 10.576], [6.47, 1.989, 3.866], [0.648, 7.312, 4.542], [6.114, 6.752, 8.205], [4.819, 5.265, 9.951], [7.438, 3.399, 2.101], [8.134, 6.996, 6.109], [8.005, 4.505, 5.177], [9.798, 3.008, 0.173], [0.246, 5.178, 8.78], [5.635, 8.188, 4.312], [3.073, 5.86, 4.245], [7.055, 9.322, 2.419], [2.718, 4.616, 7.811], [3.043, 8.186, 2.773], [0.477, 1.632, 1.586], [2.062, 6.093, 10.455], [1.875, 4.167, 5.509], [10.342, 5.136, 5.984], [2.729, 9.421, 5.356], [4.481, 1.173, 6.189], [8.261, 5.034, 7.783], [0.696, 0.088, 4.878], [7.448, 4.737, 10.338], [9.833, 8.829, 10.091], [9.902, 7.389, 7.947], [9.623, 9.275, 6.06], [5.072, 9.076, 7.089], [9.817, 6.004, 10.769], [3.933, 6.728, 6.767], [3.855, 5.441, 1.537], [1.555, 10.027, 2.147], [5.997, 5.38, 2.576], [4.673, 3.401, 4.644], [1.75, 7.391, 8.1], [5.224, 7.782, 1.388], [4.579, 2.749, 1.492], [1.509, 8.744, 10.764], [9.553, 0.359, 0.244], [5.18, 3.823, 7.294], [3.211, 0.662, 1.026], [3.846, 1.422, 9.082], [5.564, 5.757, 5.106], [5.825, 2.847, 9.819], [6.371, 0.192, 9.049], [3.872, 8.124, 9.171], [1.692, 2.07, 7.181], [7.378, 10.18, 4.81]], "Si": [[10.629, 1.578, 0.086], [8.933, 8.228, 7.025], [2.314, 5.227, 1.052], [6.239, 9.661, 3.805], [9.351, 6.45, 1.512], [8.768, 5.41, 6.253], [6.783, 8.208, 1.29], [8.949, 1.869, 7.337], [7.307, 1.791, 2.47]]}}, "structure_relaxed_by_dft": {"cubic_cell_side_angstrom": 10.772, "positions_angstrom": {"Al": [[2.183, 1.139, 8.625], [4.788, 1.513, 4.408]], "Hf": [[9.326, 10.724, 4.701], [5.672, 8.954, 9.078], [4.477, 6.741, 3.114], [9.327, 4.457, 9.524], [3.128, 9.277, 1.036], [2.44, 2.152, 2.1], [2.312, 0.697, 5.752], [6.462, 4.124, 4.037], [5.466, 1.809, 7.854], [5.611, 4.331, 0.825], [1.037, 5.426, 4.09], [3.768, 4.742, 5.897], [5.016, 1.174, 0.096], [3.012, 8.65, 7.192], [8.41, 10.159, 9.535], [6.347, 4.745, 8.636], [0.341, 7.275, 9.546], [1.291, 9.02, 3.912], [10.637, 9.514, 1.181], [3.368, 6.171, 8.886], [5.895, 7.383, 6.25], [9.875, 3.18, 2.352], [0.861, 3.99, 7.238]], "O": [[9.324, 1.657, 5.814], [10.374, 7.668, 1.767], [9.21, 0.574, 8.247], [8.851, 1.485, 2.992], [2.082, 3.642, 0.787], [7.732, 8.908, 7.945], [0.941, 1.355, 9.771], [5.016, 10.676, 3.61], [1.348, 5.775, 2.163], [7.394, 2.381, 7.546], [9.547, 5.189, 2.547], [2.285, 10.434, 7.691], [9.91, 3.022, 8.049], [0.73, 3.401, 3.335], [2.992, 1.537, 3.974], [4.728, 9.917, 10.66], [10.065, 9.706, 3.14], [7.836, 6.974, 1.523], [6.733, 0.975, 1.223], [7.114, 8.772, 10.565], [6.465, 1.983, 3.858], [0.65, 7.306, 4.546], [6.083, 6.729, 8.188], [4.823, 5.265, 9.942], [7.459, 3.394, 2.111], [8.122, 7.002, 6.108], [8.001, 4.512, 5.175], [9.799, 3.022, 0.181], [0.257, 5.185, 8.782], [5.619, 8.177, 4.3], [3.067, 5.84, 4.235], [7.043, 9.314, 2.414], [2.721, 4.62, 7.795], [3.032, 8.163, 2.761], [0.481, 1.623, 1.589], [2.075, 6.099, 10.435], [1.869, 4.152, 5.502], [10.34, 5.143, 5.987], [2.719, 9.422, 5.342], [4.483, 1.167, 6.18], [8.259, 5.041, 7.782], [0.683, 0.101, 4.871], [7.447, 4.715, 10.334], [9.816, 8.833, 10.094], [9.888, 7.375, 7.953], [9.617, 9.278, 6.065], [5.07, 9.068, 7.073], [9.816, 5.998, 0.001], [3.922, 6.729, 6.742], [3.847, 5.422, 1.531], [1.567, 10.025, 2.144], [5.993, 5.366, 2.571], [4.666, 3.388, 4.635], [1.748, 7.387, 8.093], [5.226, 7.754, 1.384], [4.567, 2.739, 1.509], [1.508, 8.748, 10.743], [9.533, 0.377, 0.248], [5.166, 3.817, 7.289], [3.197, 0.659, 1.011], [3.839, 1.422, 9.078], [5.551, 5.744, 5.089], [5.798, 2.851, 9.824], [6.356, 0.201, 9.034], [3.866, 8.129, 9.15], [1.691, 2.069, 7.181], [7.37, 10.167, 4.813]], "Si": [[10.62, 1.591, 0.09], [8.925, 8.227, 7.031], [2.306, 5.219, 1.033], [6.229, 9.651, 3.803], [9.371, 6.45, 1.528], [8.764, 5.42, 6.252], [6.785, 8.188, 1.289], [8.93, 1.885, 7.344], [7.312, 1.782, 2.466]]}}, "run_times": ["melt and quench on the learned potential PET-MAD-S 1.6 (with VASP's single points, to correct its pressure), 4 runs (98 to 101 atoms): 3,080 to 4,424 s each on 4 vCPUs (Intel Xeon).", "r²SCAN+rVV10 relaxation in VASP, 6 runs (98 to 101 atoms): 275 to 1,483 s each on 16 vCPUs (AMD EPYC, Intel Xeon).", "r²SCAN response to a field in VASP, 4 runs (98 to 101 atoms): 841 to 1,504 s each on 16 vCPUs (AMD EPYC, Intel Xeon).", "r²SCAN+rVV10 force constants in VASP, 4 runs (98 to 101 atoms): 546 to 656 s each on 16 vCPUs (AMD EPYC, Intel Xeon).", "r²SCAN+rVV10 elastic constants in VASP, 4 runs (98 to 101 atoms): 873 to 1,288 s each on 16 vCPUs (AMD EPYC, Intel Xeon).", "HSE06 levels in VASP, 4 runs (98 to 101 atoms): 173 to 236 s each on 16 vCPUs (AMD EPYC).", "r²SCAN optical spectrum in VASP, 4 runs (98 to 101 atoms): 525 to 817 s each on 16 vCPUs (AMD EPYC).", "r²SCAN+rVV10 elastic constants in VASP, with no result, 2 runs: 893 to 1,303 s each on 16 vCPUs (AMD EPYC).", "melt and quench on the learned potential PET-MAD-S 1.6, 2 runs (98 to 101 atoms): 4,738 to 5,020 s each on 4 vCPUs (Intel Xeon)."]}